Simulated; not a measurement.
{"formula": "Rb2IBr3", "space_group": "P4_2/nmc", "property": "band gap", "method": {"name": "HSE06, without phonons or spin–orbit coupling, but for the values that name the coupling", "program": "dft", "known_error": "In our tests on 150 semiconductors to which it gave 1 to 4 eV, HSE06 missed the measured gap by 0.3 eV on average, and was up to about 1 eV too narrow in ionic ones."}, "notes": ["The change that spin–orbit coupling makes to the gap is from HSE06 made self-consistent with it."], "values": {"band_gap_eV": 2.19, "gap_type": "indirect", "valence_top_at": "A", "conduction_bottom_at": "Z", "least_direct_gap_eV": 2.22, "least_direct_gap_at": "Z", "band_gap_with_spin_orbit_eV": 2.17, "gap_type_with_spin_orbit": "indirect, but nearly direct", "least_direct_gap_with_spin_orbit_eV": 2.2}, "structure": {"origin_choice": 2, "cell": {"a": 6.359, "c": 12.376}, "sites": [["Rb", "4d", 0.25, 0.25, 0.1181], ["I", "2a", 0.75, 0.25, 0.75], ["Br", "2b", 0.75, 0.25, 0.25], ["Br", "4c", 0.75, 0.25, 0.5259]], "relaxed_in": "r²SCAN+rVV10", "starting_structure": "a calculated one from the Alexandria database"}, "ground_state": {"method": "r²SCAN+rVV10", "program": "dft", "energy_above_hull_meV_per_atom": 90, "band_gap_eV": 1.66, "band_gap_with_spin_orbit_eV": 1.64, "magnetic_order": "none"}, "run_times": {"this_property": ["HSE06 single point with band energies, 2 runs (12 atoms): 17 s (18 k-points, bands at 3 k-points) and 21 s (8 k-points, bands at 2 k-points) on 16 vCPUs (Intel Xeon).", "HSE06+SOC single point with band energies (12 atoms, 8 k-points, bands at 2 k-points): 52 s on 16 vCPUs (Intel Xeon).", "Together these used 24 vCPU-minutes."]}}